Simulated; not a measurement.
{"formula": "Ca3IrCu", "space_group": "Pmmn", "property": "orbital make-up of the electronic states", "method": {"name": "r²SCAN, with Löwdin's projections of the states", "program": "our DFT code", "known_error": "In our tests on 61 crystals, our DFT code and VASP agreed within 0.05 eV on a centre and 1 point on a share nine times in ten, but another choice of orbitals often changes a share by 10 to 60% of itself, and typically moves a centre by 0.1 eV, or by 0.3 for an early metal's d and 0.7 for a metal's p."}, "notes": ["Our DFT code projects the states on free atoms' orbitals, made orthogonal by Löwdin's method, and our own script averages over energy, so counts and shares are approximate.", "A shell's centre is the mean energy of the middle 80% of its filled states, over all its element's atoms, and its marks are the means around their 10% and 90% points. Its count includes its share of the bonds, so a formally empty shell has one too.", "Energies are from the Fermi level, and states are counted down to −12 eV. A shell may have gaps between its marks, so its centre is a mean and needn't be a level. Weight in a distant band can pull a mark far out, and the centre too.", "Densities of states are of both spins, and are converged to about 5%, except beside narrow peaks and in dips. Those at the Fermi level are averaged over about 0.1 eV, so beside a steep edge they take in its tail.", "The empty d shell of Ca is projected on for the shares, and not for the counts.", "The d shell of Ca is wide enough to take in part of the neighbours' states, so its weight at the Fermi level can be too high.", "These states are calculated without spin–orbit coupling, which would split Ir 5d."], "caution": "Some of these results are doubtful; see the notes after them.", "values": {"filled_shells": {"Ir 5d": {"electrons_per_atom": 8.8, "centre_eV": -1.94, "lower_mark_eV": -3.2, "upper_mark_eV": -1.2}, "Cu 3d": {"electrons_per_atom": 9.8, "centre_eV": -2.91, "lower_mark_eV": -3.3, "upper_mark_eV": -1.9}}, "states_at_the_fermi_level_per_eV_per_atom": 0.32, "mean_states_per_eV_per_atom_in_ranges_from_the_fermi_level": {"−1.5 to 0 eV": 0.53, "−0.3 to 0 eV": 0.42, "0 to 0.3 eV": 0.33, "0 to 1.5 eV": 0.6}, "shares_at_the_fermi_level_percent": {"Ca 3d": 40, "Ir 5d": 15, "Cu 3d": 4, "the rest": 42}, "states_at_the_fermi_level_per_eV_per_atom_of_its_element": {"Ca 3d": 0.21, "Ir 5d": 0.24, "Cu 3d": 0.061}}, "structure": {"origin_choice": 2, "cell": {"a": 4.318, "b": 8.95, "c": 6.464}, "sites": [["Ca", "2a", 0.25, 0.25, 0.2343], ["Ca", "4e", 0.25, 0.0533, 0.7112], ["Ir", "2b", 0.25, 0.75, 0.461], ["Cu", "2b", 0.25, 0.75, 0.0841]], "relaxed_in": "r²SCAN", "starting_structure": "a calculated one from the Alexandria database"}, "ground_state": {"method": "r²SCAN", "program": "our DFT code", "energy_above_hull_meV_per_atom": 48, "magnetic_order": "none"}, "notes_on_the_results": {"notes": ["Within 1.5 eV of the Fermi level the density of states, per eV and atom and averaged over about 0.1 eV, is highest (2.07) at the lower end of that range. Within 1.5 eV of the Fermi level it is lowest (0.28) at −0.85 eV.", "The rest of the states lies in shells that aren't named, such as most elements' outer s, or in no orbital, as between the atoms. At the Fermi level it is so large that the named shells are a poor description. Most metals' empty p shells aren't projected on, so their neighbours' counts and shares take in part of that weight."]}, "run_times": {"this_property": ["Our DFT code, r²SCAN single point with density of states, 2 runs (10 atoms, 192 k-points, 1,200-point k-mesh for the density of states): 31 to 32 s each on 16 vCPUs (AMD EPYC).", "Of these, the runs added for the analysis of the shells (methods run: r²SCAN) used 8.3 vCPU-minutes.", "Of these, the runs added for the analysis of the Fermi level (methods run: r²SCAN) used 8.5 vCPU-minutes.", "A calculation may also rest on runs that weren't added for it."]}}